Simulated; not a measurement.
{"formula": "Ba2Rh5As4", "space_group": "Fmmm", "property": "optical response and colour of a metal", "method": {"name": "r²SCAN", "program": "dft", "known_error": "In our tests on 21 metals, its reflectance near 633 nm missed the measured one by 4 percentage points in the median, but by 19 to 28 in copper, TiN and AuAl₂, and in an earlier test by 38 in VN."}, "notes": ["The spectrum is that of independent particles, without local fields or spin–orbit coupling. The free electrons' damping isn't calculated, but taken as 0.1 eV. The transitions between bands are smeared by 0.1 eV, and their lifetimes, which would smooth peaks and dips, are left out.", "A reflectance is a flat surface's at normal incidence, and the colour is that of its mirror reflection in daylight. They and ε are means over polarisations. The film is free-standing and has that mean ε, and the sunlight is AM1.5G. The sphere is far smaller than the wavelength, and a value for a range is a mean over photon energy.", "The lowest plasmon is taken as the first energy at which ε₁ rises through zero with an ε₂ under 2, or under 5 if that zero is sharp. The strongest peak of energy loss can lie far higher. Over 8 eV ε₁ often grazes zero, so the plasmon can be many eV wide, and another zero could have counted. Its energy hasn't been tested against measurement."], "values": {"unscreened_plasma_energy_of_free_electrons_eV": 3.09, "least_unscreened_plasma_energy_over_polarisations_eV": 2.34, "polarisation_of_plasmon_and_onset": "along c", "lowest_plasmon_eV": 11.96, "interband_onset_eV": null, "reflectance_percent": {"450 nm": 44, "550 nm": 45, "633 nm": 46, "650 nm": 46}, "permittivity_at_633_nm": {"ε1": 3.3, "ε2": 14}, "interband_ε2": {"0.5 eV": 68, "0.75 eV": 47, "1 eV": 24, "1.25 eV": 12, "1.5 eV": 11, "2 eV": 14, "3 eV": 10, "5 eV": 6.0}, "colour_CIELAB": {"L*": 73, "a*": 1, "b*": 2, "C*": 2}, "sunlight_absorbed_by_an_opaque_piece_percent": 49, "daylight_through_a_10_nm_film_percent": 33, "width_of_hyperbolic_range_eV": 0.0, "absorption_of_a_small_sphere_in_water_um2_per_um3": {"400 to 700 nm": 18, "700 to 1350 nm": 8.2}, "mean_interband_ε2_from_800_to_2500_nm": 29}, "structure": {"cell": {"a": 5.747, "b": 10.743, "c": 14.341}, "sites": [["Ba", "8i", 0, 0, 0.3632], ["Rh", "4a", 0, 0, 0], ["Rh", "8e", 0.25, 0.25, 0], ["Rh", "8f", 0.25, 0.25, 0.25], ["As", "16m", 0, 0.1639, 0.1252]], "relaxed_in": "r²SCAN", "starting_structure": "a calculated one from the Alexandria database"}, "ground_state": {"method": "r²SCAN", "program": "dft", "energy_above_hull_meV_per_atom": 99, "magnetic_order": "none"}, "notes_on_the_results": {"notes": ["The free electrons' plasma energy is 3.09 eV (2.5 along a, 2.3 along b and 4.1 along c). The plasmon is given for light polarised along c, where the crystal conducts best. That polarisation's ε₁ first rises through zero at 4.27 eV, but with an ε₂ of 6.8 that is too damped to count as a plasmon. The lowest zero that is sharp, or has little loss, is the plasmon at 11.96 eV.", "Up to 8 eV, the mean ε₂ of the transitions between bands has a local peak of 14 at 2.0 eV. For light polarised along c, the ε₂ of the transitions between bands is already over 1 at 0.3 eV, the lowest energy that is looked at, so no onset is given. A clear window, in which it stays under 1 just above the plasmon, is looked for only where the plasmon lies under 5 eV.", "At 633 nm, by axis, ε is 9.4 + 12i along a, 4.7 + 14i along b and −4.2 + 16i along c. Depending on the polarisation, it reflects 39% along a, 44% along b and 56% along c, a contrast of 16 points by the unrounded values.", "The absorption of a small sphere of it in water has no strong, clear peak between 0.5 and 5 eV, but rises to 50 μm² per μm³ by 5 eV. The sphere's plasmon needs ε₁ near −3.5 and a small ε₂.", "From 1.29 eV to 4.27 eV, ε₁ is negative for one polarisation and positive for another, and that is the widest of several such stretches. But to count as hyperbolic it has to be larger in size than ε₂ in both, and no such range is 0.05 eV wide. Within that stretch it comes nearest at 1.50 eV, where ε is 5.1 + 8.8i along a, 6.3 + 9.8i along b and −9.0 + 14i along c."]}, "run_times": {"this_property": ["r²SCAN single point with independent-particle optics (11 atoms, 256 k-points, 128-point k-mesh for the optics, 184 bands, k·p interpolation between the k-points): 3.1 min on 4 vCPUs (Intel Xeon)."]}}